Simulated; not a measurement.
{"formula": "CeCu5Au", "space_group": "Pnma", "property": "plasma frequency and Fermi velocity", "method": {"name": "r²SCAN", "program": "The DFT code and BoltzTraP2 26.3.1", "known_error": "In our tests on 28 metals, its plasma frequencies missed the measured ones by 13% in the median and were mostly too high, most of all in the magnets Fe and FeSn, at 1.7 and 2.6 times the measured."}, "notes": ["These are the figures of the magnetic order that is given, and can change much with that order.", "Where Ce's 4f states lie at the Fermi level, their correlation can make the real velocity and plasma frequency far lower.", "The remaining notes are on the crystal's structure and ground state.", "r²SCAN leaves the 4f electron of trivalent Ce at the Fermi level, which can make an insulator a metal. A partly filled 4f shell has several states in r²SCAN, and a calculation can end in one that is up to 0.1 eV per atom above the lowest.", "r²SCAN can give a metal moments that are too large, or that the real one lacks, and can choose the wrong order."], "caution": "Some of these results are doubtful; see the notes after them.", "values": {"plasma_frequency_eV": null, "rms_fermi_velocity_1e5_m_per_s": null, "resistivity_times_mean_free_path_1e-16_ohm_m2": null}, "structure": {"cell": {"a": 8.202, "b": 5.019, "c": 10.337}, "sites": [["Ce", "4c", 0.2393, 0.25, 0.0641], ["Cu", "4c", 0.0881, 0.25, 0.5158], ["Cu", "4c", 0.185, 0.25, 0.7462], ["Cu", "4c", 0.4452, 0.25, 0.6083], ["Cu", "8d", 0.0655, 0.0003, 0.3131], ["Au", "4c", 0.3587, 0.25, 0.3631]], "relaxed_in": "r²SCAN", "starting_structure": "a measured one from the Crystallography Open Database"}, "ground_state": {"method": "r²SCAN", "program": "dft", "energy_above_hull_meV_per_atom": 0, "magnetic_order": "antiferromagnetic"}, "notes_on_the_results": {"notes": ["The sums over the Fermi surface are at 300 K, without spin–orbit coupling. The plasma frequency is Drude's, unscreened. All electrons are taken to have one mean free path λ, which isn't calculated. Correlations that make electrons heavier are left out. The figures below failed a check, so they are only a guide, and aren't given as values.", "The plasma frequency is 2.23 eV along c, 2.20 along b and 1.94 along a, with a root mean square of 2.13. The root-mean-square velocity is 2.15 × 10⁵ m/s. On their own k-mesh, these sums have 0.57 states per eV and atom at the Fermi level.", "The resistivity times λ is 23.8 × 10⁻¹⁶ Ω m² along b, 24.3 along c and 30.6 along a, with a harmonic mean of 25.9.", "These figures aren't settled: between the two densest k-meshes that were used, the lowest, the middle and the highest plasma frequency differ by 0.11, 0.10 and 0.17 eV, and their root mean square by 6%.", "These figures fail our check of the slopes at some points, where the interpolated ones are about 9% too shallow."]}, "run_times": {"this_property": ["r²SCAN single point with band energies, 66 runs (56 atoms, 5×5×5 k-mesh, spin-polarised): from 11 min (bands at 86 k-points) to 46 min (bands at 61 k-points) on 16 vCPUs, summing to 29 h.", "BoltzTraP2, band interpolation and Boltzmann transport, 5 runs (56 atoms): from 5 s (52 bands, 122 irreducible k-points) to 46 s (52 bands, 2,594 irreducible k-points) on 4 vCPUs, summing to 73 s.", "Together these used 464 vCPU-hours."]}}